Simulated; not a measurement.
{"title": "The resistivity that dilute B adds to Ag", "method": "Plane-wave PAW DFT in our DFT code, at 570 eV with a Fermi–Dirac smearing of 0.1 eV. In a small cell of 64 sites, r²SCAN relaxed each defect from one or more shaken starts with no symmetry, and the lowest end was searched for lower electronic and magnetic states in each functional but LAK, which is run without spin, and only where r²SCAN finds no moment. A moment that gains under 0.01 eV is dropped. That form, and up to two within 0.2 eV of it, were then relaxed with their symmetry held in a large cell of 216 sites at the crystal's own lattice, which chose between them. The resistivity is that of a lone defect in the infinite metal, to all orders in the large cell's self-consistent potential (on 3×3×3 k-points), and is averaged over its equivalent sites and orientations. One at.% is one defect for each 100 of the crystal's atoms. PBEsol, RPBE and LAK take the same structure, scaled to their own volume of the crystal. It's the cold, dilute limit, with no phonons, clusters or Kondo effect, and with no spin–orbit coupling unless that is named.", "our tests": "In our r²SCAN tests on about ten symmetric defects in six good metals, a denser mesh or a smearing of 0.04 eV changed the resistivity by at most 2%, and a cell of half the size by at most 4% (or 5% for one very weak scatterer). On 28 impurities' places, about twice as many fresh starts of the same kinds found nothing lower by more than about 0.01 eV, but other kinds of start often did. The functionals' spread is no bound on the error. Every guest between the sites also had a separate search, which began with it in a host atom's place. That found a lower form for about one in twelve, all in compounds, and their records give that form or tell of it. About half of all the guests between the sites also had a wider search in VASP, which led to a form lower than ours for about 4% of them, so some of the rest probably have one too. Where H, B, C, N, O, F, P, S, Cl or Ar stands for a host atom, it was also searched from farther off that site. That found a lower form or pair at about one site in five, as their records say. Other guests had that search only in a few roomy hosts. About 600 of the searched sites also had a wider search in VASP, which led to a still lower form or pair at about 4% of them, so some of the rest probably have one too.", "lab check": "This method passed its lab check on elemental metals. The main method differed from the measured residual resistivities of 67 solutes and vacancies, in 12 elemental metals, by 30% on average, where our limit for passing is 35%. The 6 vacancies were off by a factor of 1.6 on average (5 too high), and the 12 solutes in cobalt by a factor of 1.6 on average (11 too low). The worst was a magnetic solute, too low by a factor of 4.9 in r²SCAN, but within a quarter in three other functionals. The main method differed from 6 less certain values, among them Ru's only two, by a factor of 2.3 on average. We found no measurement for Rh, Ir or a compound.", "host": {"formula": "Ag", "structure": "fcc", "space group": "Fm-3m (225)", "a, b and c in r²SCAN, Å": [4.105, 4.105, 4.105]}, "defects": [{"defect": "B between the sites", "the added resistivity in the dilute limit, in µΩ·cm per at.%, as a mean over directions": {"r²SCAN": 6.34, "PBEsol": 5.85, "RPBE": 6.43, "LAK": 7.27}, "the methods' range, as % of their mean": 22, "that resistivity from the small cell, in r²SCAN": {"relaxed": 6.34}, "the relaxed defect, in r²SCAN": {"nearest atoms' distances from it, Å (and those of their sites in the perfect crystal)": ["6 Ag at 2.18 (2.05)"], "largest move of a host atom, Å": 0.13, "swelling of the crystal at a fixed number of sites, Å³, from the stress": 11.3, "Bader charge, e": -0.02}, "search": {"starts": 4, "of which ended in this form": 4}}, {"defect": "B bound to a vacancy on the Ag site", "the added resistivity in the dilute limit, in µΩ·cm per at.%, as a mean over directions": {"r²SCAN": 6.39, "PBEsol": 5.97, "RPBE": 6.5, "LAK": 7.12}, "the methods' range, as % of their mean": 18, "that resistivity from the small cell, in r²SCAN": {"relaxed": 6.49, "with the host's atoms left on their sites": 6.52}, "the relaxed defect, in r²SCAN": {"nearest atoms' distances from it, Å (and those of their sites in the perfect crystal)": ["4 Ag at 2.20 (2.15)", "1 Ag at 2.71 (2.70)"], "largest move of a host atom, Å": 0.06, "distance from the site's middle, Å": 1.4, "swelling of the crystal at a fixed number of sites, Å³, from the stress": -1.1, "Bader charge, e": -0.06}, "search": {"starts": 4, "of which ended in this form": 4}}], "where it sits": {"about": "Each place's energy over the lowest one's, in eV, with any host atom that it replaces returned to the crystal. Vibrations are left out, and this doesn't say how much dissolves.", "between the sites": {"r²SCAN": 0.0, "PBEsol": 0.0, "RPBE": 0.0}, "bound to a vacancy on the Ag site": {"r²SCAN": 0.79, "PBEsol": 0.9, "RPBE": 0.8}}, "series": ["The resistivity of B between the sites in conductors for wiring", "The resistivity of foreign atoms between the sites of Ag", "The resistivity of B in place of an atom in conductors for wiring", "The resistivity of foreign atoms on the Ag site of Ag"], "structures, in r²SCAN": {"crystal": {"primitive vectors, Å": [[0.0, 2.0523, 2.0523], [2.0523, 0.0, 2.0523], [2.0523, 2.0523, 0.0]], "atoms, Å": ["Ag 0 0 0"], "supercell, in primitive vectors": [[6, 0, 0], [0, 6, 0], [0, 0, 6]]}, "B between the sites": {"place in the crystal, Å": [2.052, 2.052, 2.052], "nearest atoms, from there": ["B 0 0 0", "Ag 0 0 -2.179", "Ag 0 -2.179 0", "Ag 2.179 0 0", "Ag -2.179 0 0", "Ag 0 2.179 0", "Ag 0 0 2.179", "Ag -2.067 -2.067 -2.067", "Ag 2.067 2.067 -2.067", "Ag 2.067 -2.067 2.067", "Ag 2.067 2.067 2.067", "Ag -2.067 -2.067 2.067", "Ag -2.067 2.067 -2.067", "Ag -2.067 2.067 2.067", "Ag 2.067 -2.067 -2.067"]}, "B bound to a vacancy on the Ag site": {"place in the crystal, Å": [0.0, 0.0, 0.0], "nearest atoms, from there": ["B 0 1.401 0", "Ag 2.008 -0.004 2.008", "Ag -2.008 -0.004 -2.008", "Ag -2.008 -0.004 2.008", "Ag 2.008 -0.004 -2.008", "Ag -2.03 -2.048 0", "Ag 0 -2.048 2.03", "Ag 0 -2.048 -2.03", "Ag 2.03 -2.048 0", "Ag 2.105 2.043 0", "Ag 0 2.043 -2.105", "Ag 0 2.043 2.105", "Ag -2.105 2.043 0", "Ag 0 -4.105 0", "Ag 0 4.109 0", "Ag 0 -0.014 4.117", "Ag -4.117 -0.014 0", "Ag 4.117 -0.014 0", "Ag 0 -0.014 -4.117", "Ag 2.046 -2.043 4.091", "Ag -4.091 -2.043 -2.046", "Ag -4.091 -2.043 2.046", "Ag -2.046 -2.043 4.091", "Ag 2.046 -2.043 -4.091", "Ag 4.091 -2.043 -2.046", "Ag 4.091 -2.043 2.046", "Ag -2.046 -2.043 -4.091"]}}, "run_times": ["r²SCAN relaxation of the perfect crystal in our DFT code (1 atoms): 7 s on 8 vCPUs (AMD EPYC).", "r²SCAN relaxations from several starts, without symmetry, in our DFT code, 2 runs (64 to 65 atoms): 1,496 to 1,994 s each on 16 vCPUs (AMD EPYC 9755, Intel Xeon).", "r²SCAN search for lower electronic states in our DFT code, 2 runs (64 to 65 atoms): 704 to 1,139 s each on 16 vCPUs (AMD EPYC 9755, Intel Xeon).", "PBEsol stresses of the perfect crystal, for its volume, in our DFT code (1 atoms): 8 s on 8 vCPUs (AMD EPYC).", "PBEsol search for lower electronic states in our DFT code, 2 runs (64 to 65 atoms): 209 to 239 s each on 16 vCPUs (AMD EPYC 9R45, Intel Xeon 6975P-C).", "RPBE stresses of the perfect crystal, for its volume, in our DFT code (1 atoms): 8 s on 8 vCPUs (AMD EPYC).", "RPBE search for lower electronic states in our DFT code, 2 runs (64 to 65 atoms): 128 to 749 s each on 16 vCPUs (AMD EPYC, Intel Xeon).", "r²SCAN relaxation in our DFT code, 2 runs (216 to 217 atoms): 345 to 531 s each on 16 vCPUs (AMD EPYC, AMD EPYC 9755).", "r²SCAN residual resistivity in our DFT code, 4 runs (64 to 217 atoms): 55 to 623 s each on 16 vCPUs (AMD EPYC, Intel Xeon, Intel Xeon 6975P-C).", "PBEsol residual resistivity in our DFT code (217 atoms): 459 s on 16 vCPUs (Intel Xeon 6975P-C).", "RPBE residual resistivity in our DFT code (217 atoms): 602 s on 16 vCPUs (Intel Xeon).", "LAK stresses of the perfect crystal, for its volume, in our DFT code (1 atoms): 7 s on 8 vCPUs (AMD EPYC).", "LAK residual resistivity in our DFT code (217 atoms): 878 s on 16 vCPUs (AMD EPYC 9755).", "r²SCAN single point on the perfect supercell in our DFT code, 2 runs (64 to 216 atoms): 25 to 30 s each on 16 vCPUs (AMD EPYC, Intel Xeon).", "PBEsol single point on the perfect supercell in our DFT code (216 atoms): 34 s on 16 vCPUs (AMD EPYC).", "RPBE single point on the perfect supercell in our DFT code (216 atoms): 40 s on 16 vCPUs (AMD EPYC).", "r²SCAN stresses of the perfect crystal, for its volume, in our DFT code (1 atoms): 6 s on 8 vCPUs (AMD EPYC).", "r²SCAN residual resistivity in our DFT code, in which at least one calculation stopped for want of memory: 864 s on 16 vCPUs (Intel Xeon).", "r²SCAN residual resistivity in our DFT code (216 atoms): 27 s on one H100.", "PBEsol residual resistivity in our DFT code, in which at least one calculation stopped for want of memory: 391 s on 16 vCPUs (Intel Xeon).", "PBEsol residual resistivity in our DFT code (216 atoms): 25 s on one H100.", "RPBE residual resistivity in our DFT code, in which at least one calculation stopped for want of memory: 331 s on 16 vCPUs (Intel Xeon 6975P-C).", "RPBE residual resistivity in our DFT code (216 atoms): 22 s on one H100.", "LAK residual resistivity in our DFT code, in which at least one calculation stopped for want of memory: 387 s on 16 vCPUs (AMD EPYC).", "LAK residual resistivity in our DFT code (216 atoms): 30 s on one H100."]}